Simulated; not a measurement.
{"material": "Cmcm ZrSi₂(010) on P6/mmm YSi₂(10-11)", "family": "joints between two conductors", "design": {"substrate": "YSi2 P6/mmm", "film": "ZrSi2", "fit": 1}, "method": "One abrupt interface between two stoichiometric slabs in vacuum, at 0 K, with the film strained to the substrate. Indices are on the axes of each space group's standard setting. Each crystal was relaxed beforehand in r²SCAN+rVV10 in VASP. The learned potential PET-MAD ranked its faces and endings, and with D3 chose the arrangement, and but for magnetic metals and some other magnets set the film's thinning and inner displacements and each slab's far face, which DFT holds as they are. r²SCAN+rVV10 in our DFT code (PAW, 480 eV, dipole correction) relaxed up to 6 Å on each side of the interface, and the same atoms of each slab alone, for up to three pairs of endings. The values are those of the pair with the highest work of separation less the cost of its two cuts, which is the potential's less what the bare slabs gain in DFT.", "check_against_measurements": {"summary": "The works were compared with published values for 30 pairs. The 6 pairs of solid elements, whose values rest on estimated surface energies, were 0.27 J/m² off (root mean square), but the 24 of a metal on a carbide, nitride or boride, mostly measured as liquid drops and then raised by 28% (the median by which the solid metals' calculated surface energies exceed their liquids' measured surface tensions), were 1.3 J/m² too high on average, and their differences hardly beat predicting none (1.15 against 1.26 J/m²). The work functions of 41 faces, nearly all of elements, were 0.31 eV off, and 0.11 eV too low on average. Works between other compounds, and the distance, are unchecked. About a fifth of the library was added after this comparison: most of its magnets, ordered alloys and semimetals, every crystal of over 24 atoms, and those with Pr, Nd or a noble gas.", "properties": {"work of separation": {"bar": "missed, with an error in a change of 1.18 J/m², against a bar of 0.45 and 1.44 for predicting no change", "least_change_taken_as_resolved": "1.45 J/m²"}, "contact potential": {"bar": "missed, with an error in a change of 0.41 eV, against a bar of 0.30 and 0.82 for predicting no change", "least_change_taken_as_resolved": "0.45 eV"}}}, "warnings": ["Nothing tests how far the two crystals would react in time, or whether this interface could be grown. Other faces, endings or oxygen contents can give very different values."], "caution": "Some of these results are doubtful; see the notes after them.", "substrate": {"formula": "YSi2", "space_group": "P6/mmm", "lattice_lengths_A": [4.067, 4.067, 3.975], "face": "(10-11)", "cells_in_the_ending": 1, "outer_planes_before_relaxing": "Si, Y at 0.4 Å, Si at 0.9 Å, Si at 2.6 Å", "on_the_relaxed_bare_face": "each element's outermost atom lies at a depth of 0.0 Å for Si and 0.7 Å for Y", "bare_work_function_eV": 4.11}, "film": {"formula": "ZrSi2", "space_group": "Cmcm", "lattice_lengths_A": [3.682, 14.811, 3.664], "face": "(010)", "cells_in_the_ending": 1, "outer_planes_before_relaxing": "Zr, Si at 0.8 Å, Si at 2.3 Å", "on_the_relaxed_bare_face": "each element's outermost atom lies at a depth of 0.0 Å for Si and 0.9 Å for Zr", "note": "The lattice lengths are the unstrained crystal's, and the bare levels the strained film's.", "bare_work_function_eV": 4.32}, "fit": "8 cells of ZrSi₂(010) on 5 of YSi₂(10-11), with [101] along [10-1-2], in 108.0 Å² and 171 atoms; the film is strained by +2.3% and −2.1% in the plane and +0.2% along its normal", "values": {"work_of_separation_J_per_m2": 2.42, "shortest_distance_across_A": 2.37, "contact_potential_eV": 0.21}, "standard_errors": {}, "definitions": {"work_of_separation_J_per_m2": "The energy to part the interface into two relaxed slabs, with the film still strained.", "shortest_distance_across_A": "The shortest distance between an atom of the substrate and one of the film.", "contact_potential_eV": "The film's work function less the substrate's, on the bare faces that join."}, "search": ["the learned potential PET-MAD, with D3's dispersion, relaxed 30 placings of 3 pairs of endings, and has a work of separation of 2.59 J/m² for this one", "YSi₂ ends, before relaxing and in one cell of its face, in Si, Y at 0.4 Å, Si at 0.9 Å, Si at 2.6 Å", "ZrSi₂ ends, before relaxing and in one cell of its face, in Zr, Si at 0.8 Å, Si at 2.3 Å"], "other_endings": ["in the same DFT with ZrSi₂ ending in Si, Zr at 0.8 Å, Si₂ at 2.9 Å, which ranks 0.20 J/m² behind: contact potential +0.18 eV and work of separation 2.18 J/m², with a bare work function of 4.29 eV for ZrSi₂ and Si–Si nearest across (its joined cell's furthest atom, of Si, moved 0.47 Å)", "in the same DFT with ZrSi₂ ending in Si₂, Zr at 2.1 Å, Si at 2.9 Å, which ranks 0.48 J/m² behind: contact potential +1.09 eV and work of separation 1.93 J/m², with a bare work function of 5.20 eV for ZrSi₂ and Si–Si nearest across (its joined cell's furthest atom, of Si, moved 0.38 Å)"], "bonding": "shortest distance across 2.37 Å (Si–Si, the film's atom first); contacts within 1.17 times their covalent radii and 0.7 Å of both atoms' shortest: Si–Si 2.8 per nm² at 2.37–2.41 Å, Zr–Si 15.7 per nm² at 2.71–3.01 Å, Si–Y 3.7 per nm² at 3.02–3.51 Å, Zr–Y 6.5 per nm² at 3.19–3.51 Å", "structure": {"cell_A": [[0.0, 10.622, 0.0], [-10.167, 5.311, 0.0], [0.0, 0.0, 40.32]], "symbols": "Si Y Si Si Y Si Si Y Si Si Y Si Si Y Si Si Y Si Si Y Si Si Y Si Si Y Si Si Y Si Si Y Si Si Y Si Si Y Si Si Y Si Si Y Si Si Y Si Si Y Si Si Y Si Si Y Si Si Y Si Si Y Si Si Y Si Si Y Si Si Y Si Si Y Si Si Si Zr Si Si Zr Si Si Zr Si Si Zr Si Si Zr Si Si Zr Si Si Zr Si Si Zr Si Si Zr Si Si Zr Si Si Zr Si Si Zr Si Si Zr Si Si Zr Si Si Zr Si Si Zr Si Si Zr Si Si Zr Si Si Zr Si Si Zr Si Si Zr Si Si Zr Si Si Zr Si Si Zr Si Si Zr Si Si Zr Si Si Zr Si Si Zr Si Si Zr Si Si Zr Si Si Zr Si Si Zr", "substrate_atoms": 75, "positions_from_the_learned_potential_A": [[-6.1, 3.54, 7.02], [-4.07, 12.01, 7.73], [-4.06, 4.45, 7.84], [-6.1, 11.12, 9.79], [-6.1, 3.59, 10.2], [-4.06, 11.94, 10.64], [-4.07, 2.91, 12.38], [-6.1, 11.26, 12.82], [-6.1, 3.68, 13.25], [-5.94, 5.23, 15.06], [-4.09, 2.93, 15.44], [-6.19, 11.31, 15.84], [-6.25, 12.62, 17.84], [-8.03, 10.24, 17.98], [-4.09, 2.8, 18.54], [-4.07, 8.85, 7.02], [-2.04, 6.7, 7.73], [-2.03, 9.76, 7.84], [-4.07, 5.81, 9.79], [-4.06, 8.9, 10.2], [-2.03, 6.63, 10.64], [-2.03, 8.22, 12.38], [-4.07, 5.95, 12.82], [-4.07, 9.0, 13.25], [-4.13, 10.55, 14.97], [-2.03, 8.23, 15.35], [-4.03, 6.22, 16.26], [-4.3, 6.69, 19.3], [-6.2, 4.94, 17.98], [-2.04, 7.95, 18.21], [-2.03, 3.54, 7.02], [-0.01, 1.39, 7.73], [-10.16, 9.76, 7.84], [-2.03, 11.12, 9.79], [-2.03, 3.59, 10.2], [-10.16, 6.63, 10.64], [-0.0, 2.91, 12.38], [-2.03, 11.26, 12.82], [-2.03, 3.68, 13.25], [-2.04, 5.23, 15.1], [-10.15, 8.24, 15.45], [-2.03, 11.31, 15.74], [-2.04, 2.15, 17.55], [-3.99, 10.52, 17.8], [-10.15, 8.11, 18.56], [-10.17, 14.16, 7.02], [-8.14, 12.01, 7.73], [-8.13, 4.45, 7.84], [-10.17, 11.12, 9.79], [-10.16, 14.21, 10.2], [-8.13, 11.94, 10.64], [-8.13, 13.53, 12.38], [0.0, 5.95, 12.82], [-10.17, 14.31, 13.25], [-10.11, 15.86, 14.97], [-8.13, 13.54, 15.4], [-0.04, 6.22, 16.25], [-9.93, 12.0, 19.33], [-2.03, 5.0, 18.13], [-8.49, 13.57, 18.34], [-8.13, 8.85, 7.02], [-6.11, 6.7, 7.73], [-6.1, 9.76, 7.84], [-8.13, 5.81, 9.79], [-8.13, 8.9, 10.2], [-6.1, 6.63, 10.64], [-6.1, 8.22, 12.38], [-8.13, 5.95, 12.82], [-8.13, 9.0, 13.25], [-8.3, 10.54, 15.06], [-6.1, 8.23, 15.4], [-8.04, 6.0, 15.85], [-7.99, 7.3, 17.85], [-0.09, 10.52, 17.81], [-5.76, 8.26, 18.35], [-0.75, 8.23, 33.3], [-8.37, 13.52, 33.3], [-9.65, 12.2, 31.13], [-9.65, 14.86, 30.37], [-0.75, 5.56, 28.82], [-0.75, 8.22, 28.02], [-2.02, 6.89, 25.88], [-9.64, 12.2, 25.88], [-8.38, 13.54, 23.76], [-0.83, 8.34, 22.89], [-9.64, 12.21, 21.68], [-2.03, 6.98, 20.83], [-8.37, 10.88, 33.3], [-5.83, 10.86, 33.3], [-7.11, 9.55, 31.13], [-7.11, 12.2, 30.37], [-8.38, 8.22, 28.82], [-8.38, 10.87, 28.02], [-9.65, 9.54, 25.88], [-7.1, 9.55, 25.88], [-5.77, 10.9, 23.74], [-8.3, 10.84, 23.01], [-7.13, 9.61, 21.28], [-9.69, 9.61, 20.79], [-0.75, 2.92, 33.3], [-8.37, 8.21, 33.3], [-9.65, 6.89, 31.13], [-9.65, 9.55, 30.37], [-0.75, 10.87, 28.82], [-0.75, 2.91, 28.02], [-2.02, 1.58, 25.88], [-9.64, 6.89, 25.88], [-8.41, 8.19, 23.74], [-0.78, 2.88, 22.85], [-9.68, 6.84, 21.25], [-2.05, 1.67, 20.38], [-5.83, 8.23, 33.3], [-3.29, 8.21, 33.3], [-4.57, 6.89, 31.13], [-4.57, 9.55, 30.37], [-5.84, 5.56, 28.82], [-5.84, 8.22, 28.02], [-7.1, 6.89, 25.88], [-4.56, 6.89, 25.88], [-3.32, 8.21, 23.78], [-5.9, 8.27, 22.96], [-4.58, 6.88, 21.66], [-7.08, 6.97, 20.62], [-8.37, 5.57, 33.3], [-5.83, 5.55, 33.3], [-7.11, 4.23, 31.13], [-7.11, 6.89, 30.37], [-8.38, 13.53, 28.82], [-8.38, 5.56, 28.02], [-9.65, 14.86, 25.88], [-7.1, 4.23, 25.88], [-5.86, 5.56, 23.76], [-8.38, 5.56, 22.84], [-7.09, 4.3, 21.22], [-9.65, 14.7, 20.73], [-3.29, 5.57, 33.3], [-0.75, 5.55, 33.3], [-2.03, 4.23, 31.13], [-2.02, 6.89, 30.37], [-3.29, 2.91, 28.82], [-3.29, 5.56, 28.02], [-4.56, 4.23, 25.88], [-2.02, 4.23, 25.88], [-0.73, 5.58, 23.78], [-3.28, 5.51, 23.05], [-2.03, 4.28, 21.36], [-4.52, 4.3, 20.78], [-5.83, 13.54, 33.3], [-3.29, 2.9, 33.3], [-4.57, 12.2, 31.13], [-4.57, 4.24, 30.37], [-5.84, 10.87, 28.82], [-5.84, 13.53, 28.02], [-7.1, 12.2, 25.88], [-4.56, 12.2, 25.88], [-3.31, 2.85, 23.71], [-5.86, 13.53, 22.83], [-4.58, 12.16, 21.32], [-7.16, 12.27, 20.61], [-3.29, 10.88, 33.3], [-0.75, 10.86, 33.3], [-2.03, 9.55, 31.13], [-2.02, 1.58, 30.37], [-3.29, 8.22, 28.82], [-3.29, 10.87, 28.02], [-4.56, 9.54, 25.88], [-2.02, 9.55, 25.88], [-0.74, 10.91, 23.74], [-3.18, 10.79, 22.65], [-2.05, 9.6, 19.89], [-4.59, 9.39, 20.72]], "relaxed_positions_A": [[-6.1, 3.54, 7.02], [-4.07, 12.01, 7.73], [-4.06, 4.45, 7.84], [-6.1, 11.12, 9.79], [-6.1, 3.59, 10.2], [-4.06, 11.94, 10.64], [-4.07, 2.91, 12.38], [-6.1, 11.26, 12.82], [-6.1, 3.68, 13.25], [-5.93, 5.21, 15.06], [-4.04, 2.92, 15.42], [-6.18, 11.33, 15.87], [-6.25, 12.62, 17.9], [-8.03, 10.24, 17.97], [-4.09, 2.81, 18.59], [-4.07, 8.85, 7.02], [-2.04, 6.7, 7.73], [-2.03, 9.76, 7.84], [-4.07, 5.81, 9.79], [-4.06, 8.9, 10.2], [-2.03, 6.63, 10.64], [-2.03, 8.22, 12.38], [-4.07, 5.95, 12.82], [-4.07, 9.0, 13.25], [-4.12, 10.51, 15.0], [-1.99, 8.25, 15.37], [-4.01, 6.18, 16.22], [-4.33, 6.66, 19.31], [-6.21, 4.9, 17.97], [-1.35, 8.04, 18.32], [-2.03, 3.54, 7.02], [-0.01, 1.39, 7.73], [-10.16, 9.76, 7.84], [-2.03, 11.12, 9.79], [-2.03, 3.59, 10.2], [-10.16, 6.63, 10.64], [0.0, 2.91, 12.38], [-2.03, 11.26, 12.82], [-2.03, 3.68, 13.25], [-2.03, 5.22, 15.09], [-10.16, 8.24, 15.43], [-2.02, 11.3, 15.77], [-2.03, 2.15, 17.6], [-4.04, 10.57, 17.81], [-10.14, 8.13, 18.6], [-10.17, 14.16, 7.02], [-8.14, 12.01, 7.73], [-8.13, 4.45, 7.84], [-10.17, 11.12, 9.79], [-10.16, 14.21, 10.2], [-8.13, 11.94, 10.64], [-8.13, 13.53, 12.38], [0.0, 5.95, 12.82], [-10.17, 14.31, 13.25], [-10.08, 15.85, 14.99], [-8.1, 13.55, 15.38], [-0.03, 6.13, 16.16], [-9.89, 11.88, 19.38], [-2.03, 5.03, 18.14], [-8.54, 13.52, 18.32], [-8.13, 8.85, 7.02], [-6.11, 6.7, 7.73], [-6.1, 9.76, 7.84], [-8.13, 5.81, 9.79], [-8.13, 8.9, 10.2], [-6.1, 6.63, 10.64], [-6.1, 8.22, 12.38], [-8.13, 5.95, 12.82], [-8.13, 9.0, 13.25], [-8.25, 10.52, 15.04], [-6.09, 8.25, 15.39], [-8.01, 6.02, 15.85], [-7.96, 7.32, 17.87], [-0.0, 10.6, 17.82], [-5.77, 8.26, 18.41], [-0.8, 8.23, 33.36], [-8.42, 13.52, 33.35], [-9.7, 12.2, 31.18], [-9.7, 14.86, 30.42], [-0.8, 5.56, 28.88], [-0.8, 8.22, 28.07], [-2.07, 6.89, 25.93], [-9.69, 12.2, 25.93], [-8.43, 13.55, 23.81], [-0.91, 8.36, 22.9], [-9.69, 12.21, 21.74], [-2.07, 6.98, 20.87], [-8.42, 10.89, 33.36], [-5.88, 10.86, 33.35], [-7.16, 9.55, 31.18], [-7.16, 12.2, 30.42], [-8.42, 8.22, 28.88], [-8.43, 10.87, 28.07], [-9.69, 9.55, 25.93], [-7.15, 9.55, 25.93], [-5.81, 10.89, 23.77], [-8.34, 10.84, 23.05], [-7.17, 9.61, 21.31], [-9.72, 9.6, 20.83], [-0.8, 2.92, 33.36], [-8.42, 8.21, 33.35], [-9.7, 6.89, 31.18], [-9.7, 9.55, 30.42], [-0.8, 10.87, 28.88], [-0.8, 2.91, 28.07], [-2.07, 1.58, 25.93], [-9.69, 6.89, 25.93], [-8.45, 8.2, 23.78], [-0.81, 2.88, 22.89], [-9.72, 6.81, 21.29], [-2.07, 1.68, 20.42], [-5.88, 8.23, 33.36], [-3.33, 8.21, 33.35], [-4.61, 6.89, 31.18], [-4.61, 9.55, 30.42], [-5.88, 5.56, 28.88], [-5.88, 8.22, 28.07], [-7.15, 6.89, 25.93], [-4.61, 6.89, 25.93], [-3.37, 8.21, 23.83], [-5.95, 8.27, 23.01], [-4.61, 6.9, 21.68], [-7.12, 6.99, 20.64], [-8.42, 5.57, 33.36], [-5.88, 5.55, 33.35], [-7.16, 4.24, 31.18], [-7.16, 6.89, 30.42], [-8.42, 13.53, 28.88], [-8.43, 5.56, 28.07], [-9.69, 14.86, 25.93], [-7.15, 4.24, 25.93], [-5.9, 5.56, 23.8], [-8.43, 5.56, 22.91], [-7.13, 4.3, 21.29], [-9.71, 14.67, 20.72], [-3.34, 5.57, 33.36], [-0.79, 5.55, 33.35], [-2.07, 4.24, 31.18], [-2.07, 6.89, 30.42], [-3.34, 2.91, 28.88], [-3.34, 5.56, 28.07], [-4.61, 4.23, 25.93], [-2.07, 4.24, 25.93], [-0.78, 5.57, 23.81], [-3.32, 5.52, 23.09], [-2.07, 4.29, 21.42], [-4.56, 4.3, 20.82], [-5.88, 13.54, 33.36], [-3.33, 2.9, 33.35], [-4.61, 12.2, 31.18], [-4.61, 4.24, 30.42], [-5.88, 10.87, 28.88], [-5.88, 13.53, 28.07], [-7.15, 12.2, 25.93], [-4.61, 12.2, 25.93], [-3.34, 2.86, 23.75], [-5.9, 13.53, 22.87], [-4.61, 12.15, 21.32], [-7.21, 12.28, 20.64], [-3.34, 10.89, 33.36], [-0.79, 10.86, 33.35], [-2.07, 9.55, 31.18], [-2.07, 1.58, 30.42], [-3.34, 8.22, 28.88], [-3.34, 10.87, 28.07], [-4.61, 9.55, 25.93], [-2.07, 9.55, 25.93], [-0.78, 10.91, 23.8], [-3.22, 10.79, 22.68], [-2.1, 9.61, 19.92], [-4.64, 9.4, 20.75]], "largest_force_eV_per_A": 0.035}, "notes_on_the_results": {"warnings": ["The joined cell has rearranged, moving an atom of Si in YSi₂ by 2.0 Å and an atom of Si in ZrSi₂ by 1.5 Å, and another search could end elsewhere.", "The crystals have begun to react or mix, and the values include that. These atoms have lost at least half of their shortest bonds to their own crystal, and are bonded to the other: 1 Si of YSi₂ (from Si to Si).", "Alone, the slab of ZrSi₂ has rearranged, moving an atom of Si by 1.6 Å, much as in the joined cell. Its bare levels are that slab's, and the work is measured against it."]}, "run_times": ["structure search with the learned potential PET-MAD and D3 (171 atoms): 234 s on 16 vCPUs (AMD EPYC).", "r²SCAN+rVV10 relaxation of a slab in our DFT code, 7 runs (75 to 171 atoms): 45 to 911 s each on 16 vCPUs (Intel Xeon).", "r²SCAN+rVV10 single point of a slab in our DFT code, 7 runs (75 to 171 atoms): 65 to 427 s each on 16 vCPUs (Intel Xeon)."]}